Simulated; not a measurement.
{"formula": "Pd4Pt2Au", "space_group": "C2/m", "property": "magnetic moments under pressure", "method": {"name": "r²SCAN, from cells of slightly less and more volume with the shape and atoms relaxed, at 0 K", "program": "dft", "known_error": "In our tests of r²SCAN on three strongly magnetic metals, the net moment's fall with pressure was within 12% of the measured one in two of them, but three times too small in YFe₂, and in 29 crystals whose d ln m/d ln V was 1 or more, another meta-GGA found no magnetic order in half, and typically differed by a factor of two in the rest."}, "notes": ["The values leave out spin–orbit coupling."], "caution": "Some of these results are doubtful; see the notes after them.", "structure": {"cell": {"a": 8.776, "b": 3.939, "c": 6.289, "beta": 98.44}, "sites": [["Pd", "4i", 0.2848, 0, 0.8545], ["Pd", "4i", 0.4289, 0, 0.2893], ["Pt", "4i", 0.1441, 0, 0.4317], ["Au", "2a", 0, 0, 0]], "relaxed_in": "r²SCAN", "starting_structure": "a calculated one from the Alexandria database"}, "values": {"log_moment_slope_with_log_volume": null, "hydrostatic_bulk_modulus_GPa": 194}, "ground_state": {"method": "r²SCAN", "program": "dft", "energy_above_hull_meV_per_atom": 25, "magnetic_order": "ferromagnetic", "kind_of_order_is_decided_in_this_method": false}, "notes_on_the_results": {"notes": ["With 2% less and more volume (steps of 0.02 in ln V), and the shape and atoms relaxed, in the same magnetic order, the pressure changes by +4.09 and −3.68 GPa, which is a bulk modulus of 194 GPa. Each 1% of volume changes a by 0.24%, b by 0.39% and c by 0.38%, and the angles too.", "The integral of the spin density's size, which is 0.20 μB per atom, changes by −64.72% when squeezed and by +34.37% when stretched. Those make no single slope, as where the spin state changes. The squeezed side alone gives a d ln m/d ln V of 32.36 and the stretched side 17.19, and neither counts as a result.", "The remaining notes are on the crystal's structure and ground state.", "The magnetic order is undecided, since the lowest states are too close to rank with confidence. DFT often gives a metal weak moments that the real one lacks, so this one's may not be real.", "The moments vanish in a run with spin–orbit coupling, so the magnetic order that is given may exist only without it."]}, "run_times": {"this_property": ["r²SCAN relaxation in a fixed cell, 11 runs (7 atoms, 810 k-points, spin-polarised): from 19 s (1 step) to 44 s (2 steps) on 16 vCPUs, summing to 6.1 min."]}}